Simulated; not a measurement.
{"formula": "Sn(SH)I", "space_group": "C2/m", "property": "effective masses", "method": {"name": "r²SCAN+rVV10 without spin–orbit coupling or phonons, as the bare bands' conductivity masses, averaged over each edge's carriers at 300 K", "program": "The DFT code and BoltzTraP2 26.3.1", "known_error": "In our tests against HSE06 with spin–orbit coupling, r²SCAN's mean masses were 8% off for the electrons of 12 semiconductors and 13% off for the holes of nine, which were mostly too light."}, "notes": ["A carrier's mass is the harmonic mean over directions.", "The distance to the next band is the least at one k-point, among the states within 0.1 eV of the edge.", "Spin–orbit coupling on its heavy atoms can change the masses markedly.", "Coordinates of k are in the reciprocal axes of the conventional cell.", "The remaining notes are on the crystal's structure and ground state.", "The gap in r²SCAN+rVV10 is typically 20 to 30% too narrow, by our tests."], "structure": {"cell": {"a": 12.116, "b": 4.294, "c": 8.982, "beta": 119.62}, "sites": [["Sn", "4i", 0.1964, 0, 0.2091], ["H", "4i", 0.0872, 0, 0.6175], ["S", "4i", 0.1824, 0, 0.5807], ["I", "4i", 0.4176, 0, 0.1458]], "relaxed_in": "r²SCAN+rVV10", "starting_structure": "a calculated one, made by putting other elements into a structure from the Materials Project or the Crystallography Open Database and relaxing it with the learned potential PET-OMat"}, "values": {"electron_mass_mₑ": 0.39, "electron_masses_by_direction_mₑ": {"at 11° from a": 0.19, "along b": 0.5, "at 11° from the normal to the ab plane": 2.4}, "electron_density_of_states_mass_mₑ": 0.69, "effective_density_of_conduction_states_at_300_K_per_cm3": 1.4e+19, "conduction_bottom_at": "zone-boundary point k = (1, 0, 0)", "distance_to_the_next_conduction_band_eV": 0.76, "hole_mass_mₑ": 1.3, "hole_masses_by_direction_mₑ": {"along b": 0.81, "at 2° from c": 1.3, "at 2° from the normal to the bc plane": 2.8}, "hole_density_of_states_mass_mₑ": 3.5, "effective_density_of_valence_states_at_300_K_per_cm3": 1.7e+20, "valence_top_at": "near k = (0.88, 0.14, −0.01)", "distance_to_the_next_valence_band_eV": 0.15}, "ground_state": {"method": "r²SCAN+rVV10", "program": "dft", "energy_above_hull_meV_per_atom": 33, "magnetic_order": "none"}, "run_times": {"this_property": ["r²SCAN+rVV10 single point with band energies, 5 runs (8 atoms, 48 k-points): from 3 s (bands at 265 k-points) to 13 s (bands at 320 k-points) on 16 vCPUs, summing to 42 s.", "r²SCAN+rVV10 single point with band energies (8 atoms, 48 k-points, bands at 1 k-point): 10 s on 4 vCPUs (Intel Xeon).", "BoltzTraP2, band interpolation and Boltzmann transport (8 atoms, 3 bands, 595 irreducible k-points): 8 s on 4 vCPUs (AMD EPYC).", "Together these used 12 vCPU-minutes."]}}